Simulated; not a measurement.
{"film": "amorphous In–Zn oxide (In:Zn = 2:1)", "defect": "an oxygen vacancy", "method": "Plane-wave PAW DFT in VASP 6.6.1, with the potentials In_d, Ga_d_GW, Zn, O and H, at 450 eV, in a periodic amorphous cell of about 72 metal atoms, made self-consistent at the one k-point (¼, ¼, ¼). Each run begins with a rough one in PBEsol, which in a charged cell gives a BRMIX warning, as it starts from neutral atoms. Every run is a single point at a structure that r²SCAN relaxed in our DFT code, in a cell that a learned potential had quenched. A defect's structure is a minimum from a search about one site. It needn't be the lowest there, nor its charge the stable one. The cell has one defect for about 100 O, and a uniform background cancels any charge. Its O are matched to the perfect film's by the least movement, which also names any vacant site, and a distance from the defect is from the nearest of that site and its H. r²SCAN and LAK are meta-GGAs, and HSE06 is a screened hybrid. A shift is a core electron's binding energy, as XPS sees it, less its element's mean in the perfect cell. An initial-state shift has no hole, and is that of the depth of r²SCAN's 1s level, for the metals too. A shift with the hole comes from the cost in total energy of taking an electron from one atom's O 1s, In 3d, Ga 2p or Zn 2p shell and out of the cell, while the valence electrons relax, without spin, and the atoms and the other core electrons are held. That cost less the 1s level's depth is set against its mean over eight O, or two atoms of that metal, drawn at random from the perfect cell, and the difference is added to the initial-state shift. A defect's cell is aligned with the perfect one on the levels of the half of the atoms that lie furthest from the defect. The atoms described are any hydroxyl's O, the nearest metal to any H on metal and, where electrons are trapped, the nearby metal or pair of metals whose spheres gain most s electrons in r²SCAN. Beside an H, those must also match the metals that hold the electrons in our DFT code. If that leaves no O or no metal, the most changed one is added, which is that within 4 Å whose 1s level the defect moves most, up or down. In, Ga and Zn count as bonded to O within 2.65, 2.35 and 2.5 Å, and to H within 2.45, 2.2 and 2.25, and H to O within 1.3.", "film's_making": "The film is modelled by 8 cubic, periodic and stoichiometric cells of 168 atoms, with no surface and no hydrogen of their own. A learned potential cooled each from a melt, at 30 K/ps from 1,900 to 700 K, at no pressure. Most compositions were cooled more slowly, but those like this one then tend to crystallise. r²SCAN relaxed the cells to zero pressure, though a cube keeps a shear stress of about 1 GPa, and aged them: it put a vacancy (neutral, and +2) or a proton at each O, or a hydride beside each metal atom, relaxed, undid that and relaxed again, and kept any form that was over 0.04 eV lower with no O–O or metal–metal bond. A wider search can still find lower ones. A sputtered or ALD film isn't made so, and its structure may differ.", "known_errors": "An initial-state shift can have the wrong sign beside a defect: in our first 450 or so defects, r²SCAN's hole added 0.4 to 1.0 eV at a hydroxyl, and took 0.3 to 1.0 eV from a metal with trapped electrons, 0.2 ± 0.1 from a hydride's metal and 0.1 ± 0.2 from an O beside a vacancy. Beside a charged defect that was alone, with no free carriers, the shifts would be roughly 0.2 eV higher for each positive charge and lower for each negative one, which can be 100% of them, and that isn't added. The few drawn atoms leave the zero of the shifts with a hole unsure by about 0.04 eV, or 8% of a shift of 0.5 eV. In five defects' cells, a cutoff of 600 eV or four k-points moved r²SCAN's shifts by at most 0.01 eV, or 2% of their mean size. Between gases, such shifts were within about 5% of those of PySCF with all electrons, though each metal had only two or three gases. No larger cell was tried, and no second code has repeated a film.", "lab_check": "Against hydroxyls' measured O 1s shifts in eight crystalline hydroxides and oxyhydroxides, r²SCAN's were 14% (0.16 eV) off on average, mostly too small, which passes our bar of 25%. LAK's and HSE06's were 12% off. In amorphous InGaZnO₄, ZnGa₂O₄ and ZnAl₂O₄, seven separations of O 1s from a metal's line, less the same in that metal's own oxide, were 92% (0.23 eV) off in r²SCAN, which misses that bar, though the sources themselves scatter by 0.1 to 0.3 eV. The shifts of metal–metal bonds in GaSe and InSe had the right sign and were 33% too small, but are too few for a test. No shift at a vacancy or a hydride was checked.", "series": "XPS shifts: oxygen vacancies in amorphous In–Zn oxide (In:Zn = 2:1)", "cell": {"name": "cell 5, site 150", "atoms_with_no_defect": "In48 Zn24 O96", "side_Å": 12.98, "film's_density_g/cm³": 6.48}, "charge": "0", "metals_about_the_vacant_site_in_the_perfect_film": "In3", "atoms_within_4_Å_of_the_defect_or_described_below,_by_their_numbers_in_this_cell,_xyz_in_Å": "the vacant site: 0.00 0.00 0.00; In 46: 1.47 0.29 0.87; In 6: 0.97 -1.89 -0.82; O 138: -1.92 0.56 -1.19; In 0: -2.29 -0.13 0.93; O 113: -1.06 -0.87 2.38; O 86: -0.34 -1.52 -2.44; O 122: -2.06 -2.15 0.00; O 81: 0.74 1.42 2.52; In 36: -0.43 0.59 -2.93; In 19: -1.45 2.73 -0.61; O 156: -2.12 2.00 1.32; Zn 60: -2.39 -1.47 -1.80; O 117: 0.95 -3.06 1.00; O 97: 2.90 1.71 0.25; O 75: 2.87 -1.28 -1.47; O 110: 3.05 -1.16 1.55; O 164: -0.70 2.65 -2.54; In 8: -1.25 -3.00 1.90; O 93: -0.11 3.82 0.62", "about_this_form": ["This form is a minimum in r²SCAN, but not in HSE06. Relaxing it in HSE06 in our DFT code led to another structure, with a move of 0.6 Å. All values here, HSE06's included, are at r²SCAN's structure.", "In r²SCAN this form's highest filled level lies 0.3 to 0.7 eV under the conduction edge. "], "atoms": [{"line": "O 1s of atom 138", "is": "the most changed O within 4 Å", "neighbours_(and_how_many_O_each_metal_has)": "Zn at 2.17 Å (5 O), In at 2.27 Å (5 O), In at 2.28 Å (5 O), In at 2.30 Å (5 O), In at 2.31 Å (6 O)", "from_the_defect_Å": 2.33, "in_the_perfect_film": "Zn at 2.08 Å (5 O), In at 2.15 Å (6 O), In at 2.20 Å (5 O), In at 2.40 Å (5 O), In at 2.42 Å (6 O)", "moved_from_there_Å": 0.33, "initial-state_shift_in_r²SCAN_eV": 0.43, "of_which_the_change_from_the_perfect_film_eV": 0.37, "shift_with_the_hole_eV": {"r²SCAN": 0.3, "LAK": 0.32, "HSE06": 0.33}}, {"line": "In 3d of atom 46", "is": "a metal with a share of the trapped electrons", "neighbours": "O at 2.11, 2.13 and 2.25 Å; nearest metal In at 2.80 Å", "from_the_defect_Å": 1.73, "in_the_perfect_film": "O at 2.03, 2.05, 2.13, 2.14 and 2.41 Å; nearest metal In at 3.09 Å", "moved_from_there_Å": 0.3, "s_electrons_gained_in_r²SCAN": 0.17, "initial-state_shift_in_r²SCAN_eV": 0.57, "of_which_the_change_from_the_perfect_film_eV": 0.46, "shift_with_the_hole_eV": {"r²SCAN": -0.01, "LAK": -0.02, "HSE06": -0.06}}, {"line": "In 3d of atom 6", "is": "a metal with a share of the trapped electrons", "neighbours": "O at 2.10, 2.12, 2.15 and 2.16 Å; nearest metal In at 2.80 Å", "from_the_defect_Å": 2.28, "in_the_perfect_film": "O at 2.10, 2.14, 2.15, 2.16, 2.18 and 2.54 Å; nearest metal In at 3.09 Å", "moved_from_there_Å": 0.4, "s_electrons_gained_in_r²SCAN": 0.07, "initial-state_shift_in_r²SCAN_eV": 0.29, "of_which_the_change_from_the_perfect_film_eV": 0.38, "shift_with_the_hole_eV": {"r²SCAN": -0.11, "LAK": -0.17, "HSE06": -0.18}}], "other_atoms_within_4_Å": {"columns": "the atom (and its neighbours), its distance from the defect in Å, its initial-state shift in r²SCAN, and the change in that from the perfect film, in eV", "rows": ["In 0 (5 O, was 6 O) 2.48 0.24 0.36", "O 113 (In3, was In3Zn) 2.75 -0.20 0.10", "O 86 (In3Zn) 2.90 0.57 0.29", "O 122 (In2Zn2, was In3Zn2) 2.98 -0.03 -0.25", "O 81 (In4) 2.98 0.12 -0.02", "In 36 (5 O) 3.01 0.21 0.18", "In 19 (5 O) 3.16 0.41 -0.10", "O 156 (In3Zn) 3.20 0.03 0.02", "Zn 60 (5 O) 3.34 0.14 0.04", "O 117 (In4) 3.36 0.39 -0.03", "O 97 (In3) 3.37 0.14 -0.09", "O 75 (InZn3, was In2Zn2) 3.47 -0.39 -0.25", "O 110 (In2Zn2) 3.61 0.53 -0.10", "O 164 (In3) 3.74 0.18 0.05", "In 8 (6 O) 3.76 -0.37 -0.16", "O 93 (In4) 3.87 0.54 0.02"]}, "initial-state_shifts_in_r²SCAN_of_the_cell's_95_O": {"mean_change_from_the_perfect_film_of_the_12_within_4_Å_eV": 0.01, "greatest_eV": {"here": 0.61, "at_the_same_sites_in_the_perfect_film": 0.73}, "number_over_+0.8_eV": {"here": 0, "at_the_same_sites_in_the_perfect_film": 0}}, "mean_seconds_for_one_hole_on_16_vCPUs,_with_the_last_two_starting_from_r²SCAN's_orbitals": {"the start in PBEsol": 250, "r²SCAN": 568, "LAK": 557, "HSE06": 2418}, "run_times": ["r²SCAN ground state, with core levels and field gradients, in VASP, 2 runs (167 to 168 atoms): 503 to 785 s each on 16 vCPUs (AMD EPYC, Intel Xeon).", "single points with a core hole in r²SCAN, then LAK, then HSE06, in VASP, 3 runs (167 atoms): 3,519 to 4,328 s each on 16 vCPUs (AMD EPYC).", "LAK ground state, with core levels and field gradients, in VASP (167 atoms): 854 s on 16 vCPUs (Intel Xeon).", "HSE06 ground state, with core levels and field gradients, in VASP (167 atoms): 2,778 s on 16 vCPUs (Intel Xeon)."]}